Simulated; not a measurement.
{"formula": "CaSc2SiN4", "space_group": "Cmcm", "property": "electric field gradients and quadrupole couplings", "method": {"name": "r²SCAN", "program": "dft", "known_error": "In our tests on 74 crystals, 83 quadrupole couplings of various elements lay typically 10% from the measured ones, and within 25% four times in five, though small ones can be far off."}, "notes": ["The gradients are for atoms at rest. Vzz is the tensor's principal value of largest size. A coupling is the size of eQVzz/h, for the isotope's tabulated quadrupole moment Q (Stone, IAEA, INDC(NDS)-0833, 2021). A site's number counts its element's sites in the structure's order.", "The remaining notes are on the crystal's structure and ground state.", "The gap in r²SCAN is typically 20 to 30% too narrow, by our tests."], "caution": "Some of these results are doubtful; see the notes after them.", "values": {"sites": {"Ca": {"Vzz_1e21_V_per_m2": -1.33, "asymmetry": 0.36, "isotope": "43Ca", "quadrupole_coupling_size_MHz": 1.31, "highest_NQR_line_MHz": 0.278}, "Sc": {"Vzz_1e21_V_per_m2": 2.79, "asymmetry": 0.25, "Vzz_axis": "at 29° to its shortest bond (to N)", "isotope": "45Sc", "quadrupole_coupling_size_MHz": 14.9, "highest_NQR_line_MHz": 3.17}, "Si": {"Vzz_1e21_V_per_m2": -3.77, "asymmetry": 0.07}, "N1": {"Vzz_1e21_V_per_m2": 3.44, "asymmetry": 0.03, "isotope": "14N", "quadrupole_coupling_size_MHz": 1.7, "highest_NQR_line_MHz": 1.29}, "N2": {"Vzz_1e21_V_per_m2": 4.29, "asymmetry": 0.06, "isotope": "14N", "quadrupole_coupling_size_MHz": 2.12, "highest_NQR_line_MHz": 1.62}, "N3": {"Vzz_1e21_V_per_m2": -1.13, "asymmetry": 0.84, "isotope": "14N", "quadrupole_coupling_size_MHz": 0.559, "highest_NQR_line_MHz": 0.537}}}, "structure": {"cell": {"a": 3.125, "b": 11.001, "c": 11.002}, "sites": [["Ca", "4c", 0, 0.0988, 0.25], ["Sc", "8f", 0, 0.3694, 0.0365], ["Si", "4c", 0, 0.8279, 0.25], ["N", "4a", 0, 0, 0], ["N", "4c", 0, 0.4155, 0.25], ["N", "8f", 0, 0.2588, 0.6219]], "relaxed_in": "r²SCAN", "starting_structure": "a calculated one from the Alexandria database"}, "ground_state": {"method": "r²SCAN", "program": "dft", "energy_above_hull_meV_per_atom": 96, "magnetic_order": "none"}, "notes_on_the_results": {"notes": ["Where the asymmetry is near 1, Vzz's sign and axis say little."]}, "run_times": {"this_property": ["r²SCAN single point with electric field gradients (16 atoms, 192 k-points): 14 s on 4 vCPUs (AMD EPYC)."]}}